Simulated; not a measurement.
{"material": "amorphous SiO₂/largely crystalline HfO₂ with an oxide layer of 50% Dy and 50% Ra, at 3.6×10¹⁴ cations/cm²", "family": "thinner and thicker dipole layers between amorphous silica and largely crystalline hafnia", "design": {"dopant": "Ra", "codopant": "Dy", "share": 50, "cations": 4}, "added_cations_1e14_per_cm2": {"Dy": 1.81, "Ra": 1.81}, "method": "Learned potentials made this structure. NEP89 quenched the two films, and PET-MAD relaxed them, and then, with every mass set to 25 u, melted the middle of the stack at 5000 K, held it at 3200 K for 4.5 ps, cooled it to 1400 K in 9 ps and then to 100 K, and relaxed it. r²SCAN in our DFT code at 500 eV (PAW, Γ point, dipole correction) then relaxed it for up to 12 steps, towards 0.12 eV/Å. Atoms tagged 0 stayed where the potentials put them, and those tagged 2 moved as one body. The undoped stacks' and crystalline oxides' values were calculated beforehand in our DFT code, with the same PAW files. A threshold shift is the vacuum step of a blank, which is the same stack with a layer of HfO₂, less this stack's. The learned potential is poor for open 4f shells, so it melted Y in place of Dy, and only the DFT relaxation tells the two apart. There Dy is trivalent, with its 4f electrons held in the core, so their levels are left out of the gap. The blank's layer has as many cations as this one. What HSE06 adds to the blank is taken from a blank with eight. No cell was tested for whether bonds still join the silica to the hafnia.", "check_against_measurements": "At this dose the method failed its check. With La, Al and Y, mean shifts from the blank were 0.165 V off, where predicting no shift gives 0.166, though the three came out in the measured order. From the stack with no layer, which wasn't the check's zero, they were 0.05 V off. The measured values were interpolated or scaled from other doses, and the other elements and quantities are unchecked at this one. Measured with Dy alone, in other stacks: about −0.25 V from a 1 nm cap, of which an unknown share reached the interface (Van Elshocht et al., Journal of Vacuum Science and Technology B 27, 209, 2009). No measured shift was compared for Ra.", "limits": "There is no silicon channel, gate metal or fixed charge, and the layer was put at the interface by hand. The potentials have no explicit long-range electrostatics. PET-MAD's energies favour large dipoles more than r²SCAN's do, so it probably exaggerates differences between layers. The slab's free faces can set its gap. The melt's height is fixed by an assumed volume for each oxide, which the added thickness mostly repeats.", "note": "This is one small glass. Its step scatters from glass to glass by 0.6 to 1.2 V, depending on the layer, so only the mean of many is a prediction. A state's shares are as our DFT code divides it among the atoms, and another division would give other shares.", "caution": "Some of these results are doubtful; see the notes after them.", "zero_of_the_shifts": "The blank only adds HfO₂ to HfO₂, which should shift nothing, yet its vacuum step lies 0.21 ± 0.05 V from that of the stack with no layer, for an unknown cause. So the zero of these shifts is unsure by about that much, and those from the blank were mostly more negative than the measured ones.", "threshold_shift_of_all_cells_V": {"mean": -0.518, "standard_error": 0.079, "cells": 128, "mean_from_the_stack_with_no_layer": -0.305}, "r2SCAN": {"vacuum_step_hafnia_less_silica_eV": -1.384, "slab_gap_eV": 3.901, "highest_filled_state_shares": {"O": 0.95, "Si": 0.03, "Hf": 0.0, "Dy": 0.0, "Ra": 0.01}, "lowest_empty_state_shares": {"O": 0.41, "Si": 0.0, "Hf": 0.58, "Dy": 0.0, "Ra": 0.0}, "threshold_shift_V": 0.721, "largest_force_left_eV_per_angstrom": 0.095, "dopants": {"Dy": {"effective_coordination_number": 3.79, "oxygen_bond_angstrom": 2.204, "share_of_its_oxygens_on_Si": 0.38, "share_of_its_oxygens_on_Hf": 0.75}, "Ra": {"effective_coordination_number": 6.3, "oxygen_bond_angstrom": 2.814, "share_of_its_oxygens_on_Si": 0.43, "share_of_its_oxygens_on_Hf": 0.79}}, "Si_O_Si_bridges": 44, "oxygens_on_one_Si": 8, "O_O_bonds": 0}, "structure_from_the_learned_potentials": {"cell_angstrom": [10.5, 10.5, 28.0], "elements": "O O O O O O O O O Si O O Si Si O Si Si Si O O O O O O O Si O O O O O Si O O O O O O O O O O Si Si Si O Si O O O Si O O O Si Si O O Si Si Si O Si O Si Si O O Si O Si Si O Hf O O Hf Hf Hf O O Hf Hf O O O O Hf O O O O Hf Hf Hf Hf Hf O O O O Hf Hf O O O Hf O Hf O O O Hf Hf O O Hf O O Hf O Hf O O O Hf Hf O O O O O O Hf O O O O O O O O O O O O Dy O O Ra Ra Dy O", "tags": "011011101101010001010010001001110010000111001101111111010001000001001111211122121221111211221111112221122222122211212222221212211111221222121111111111111", "positions_angstrom": [[2.528, 2.356, 7.798], [2.676, 8.05, 10.896], [7.814, 8.593, 15.625], [9.384, 2.866, 5.525], [1.421, 2.244, 10.108], [0.184, 0.279, 13.071], [7.638, 8.536, 12.967], [5.701, 1.542, 8.183], [4.014, 2.404, 10.276], [1.507, 8.031, 9.82], [9.777, 0.232, 5.795], [0.376, 7.028, 10.297], [1.121, 2.605, 8.572], [7.128, 7.82, 14.363], [4.651, 5.591, 5.256], [5.046, 5.304, 8.41], [5.757, 1.38, 6.571], [9.87, 9.984, 9.807], [10.267, 6.33, 7.611], [7.218, 6.232, 14.298], [6.161, 8.542, 7.913], [0.676, 4.146, 8.416], [5.69, 0.493, 13.06], [8.3, 8.687, 6.244], [2.06, 7.514, 8.396], [2.782, 2.344, 6.18], [2.915, 0.277, 11.161], [6.246, 7.569, 5.47], [6.214, 5.723, 7.378], [6.83, 7.711, 10.479], [0.925, 9.526, 9.766], [10.046, 5.927, 11.076], [2.756, 3.814, 5.492], [6.211, 10.37, 6.096], [6.448, 1.723, 10.653], [10.495, 1.789, 7.731], [9.468, 9.701, 8.25], [2.093, 6.323, 6.086], [4.251, 1.66, 5.957], [4.789, 9.25, 10.036], [8.157, 0.901, 12.573], [8.799, 6.568, 11.891], [6.706, 8.83, 6.416], [8.045, 3.649, 6.112], [3.61, 9.336, 11.148], [6.599, 3.008, 12.932], [3.29, 5.213, 6.074], [7.234, 3.589, 15.556], [9.743, 0.912, 10.563], [4.829, 6.648, 9.296], [2.702, 1.87, 11.035], [5.633, 4.012, 9.225], [4.006, 10.381, 14.976], [9.022, 8.977, 10.747], [1.117, 7.121, 7.125], [6.737, 1.551, 12.249], [1.428, 1.684, 5.531], [7.371, 4.934, 5.284], [9.78, 4.975, 8.377], [9.734, 1.22, 12.224], [6.162, 5.963, 5.773], [6.855, 2.518, 6.135], [9.676, 9.382, 6.679], [8.59, 4.231, 7.552], [10.389, 1.69, 6.099], [5.675, 8.043, 9.385], [3.717, 4.89, 7.604], [0.492, 8.458, 6.434], [4.875, 9.745, 13.801], [9.309, 5.062, 9.919], [5.454, 2.415, 9.55], [8.041, 7.982, 11.507], [3.517, 9.134, 22.744], [3.393, 4.313, 17.689], [7.057, 2.717, 18.808], [5.383, 0.49, 17.066], [1.768, 2.734, 22.314], [1.768, 7.982, 22.312], [0.073, 4.539, 16.966], [7.02, 6.693, 22.681], [3.525, 5.622, 19.145], [3.517, 5.318, 21.214], [5.268, 7.982, 22.313], [2.029, 0.501, 16.89], [10.377, 4.292, 14.973], [2.438, 8.31, 16.024], [7.2, 8.07, 18.54], [0.021, 0.069, 21.213], [10.451, 8.027, 18.24], [2.736, 4.808, 14.391], [0.016, 3.884, 22.738], [5.267, 9.449, 20.925], [1.89, 1.514, 18.587], [5.261, 1.74, 18.652], [5.206, 7.018, 18.497], [1.664, 7.061, 18.603], [7.276, 4.141, 17.413], [4.684, 5.834, 16.868], [0.019, 6.695, 22.68], [3.519, 1.444, 22.687], [1.768, 4.198, 20.922], [6.94, 9.609, 17.24], [3.582, 9.69, 17.022], [8.77, 9.453, 20.921], [1.77, 1.471, 20.732], [8.771, 6.724, 20.726], [8.768, 2.732, 22.307], [0.019, 9.136, 22.738], [8.717, 1.437, 18.591], [7.015, 3.882, 22.734], [5.265, 1.47, 20.726], [7.019, 1.443, 22.678], [8.841, 6.889, 18.629], [1.174, 3.913, 13.382], [5.268, 6.721, 20.729], [3.362, 8.13, 18.594], [5.266, 2.732, 22.308], [8.767, 4.201, 20.919], [8.774, 1.473, 20.725], [0.017, 5.318, 21.212], [1.77, 6.72, 20.729], [7.018, 0.066, 21.212], [0.063, 0.691, 19.057], [3.518, 3.885, 22.74], [8.778, 5.66, 17.043], [7.017, 5.318, 21.212], [3.518, 0.067, 21.218], [0.064, 5.526, 19.036], [5.148, 3.335, 17.247], [1.856, 5.766, 17.026], [9.948, 2.807, 12.682], [3.556, 0.277, 18.998], [1.771, 9.446, 20.92], [8.769, 7.985, 22.309], [7.002, 0.228, 19.09], [3.518, 6.693, 22.684], [0.018, 1.443, 22.684], [5.266, 4.199, 20.918], [5.249, 8.41, 16.999], [7.018, 9.134, 22.738], [6.873, 5.577, 18.943], [3.498, 2.806, 19.033], [0.527, 5.245, 12.141], [8.552, 0.324, 16.968], [1.599, 3.211, 17.407], [9.232, 3.165, 17.636], [3.552, 6.712, 15.231], [5.541, 8.336, 14.391], [4.03, 9.008, 12.656], [0.074, 9.795, 15.398], [4.639, 2.639, 14.64], [8.198, 4.314, 13.86], [2.48, 2.602, 12.476]]}, "structure_after_r2SCAN": {"cell_angstrom": [10.5, 10.5, 28.0], "elements": "O O O O O O O O O Si O O Si Si O Si Si Si O O O O O O O Si O O O O O Si O O O O O O O O O O Si Si Si O Si O O O Si O O O Si Si O O Si Si Si O Si O Si Si O O Si O Si Si O Hf O O Hf Hf Hf O O Hf Hf O O O O Hf O O O O Hf Hf Hf Hf Hf O O O O Hf Hf O O O Hf O Hf O O O Hf Hf O O Hf O O Hf O Hf O O O Hf Hf O O O O O O Hf O O O O O O O O O O O O Dy O O Ra Ra Dy O", "tags": "011011101101010001010010001001110010000111001101111111010001000001001111211122121221111211221111112221122222122211212222221212211111221222121111111111111", "positions_angstrom": [[2.528, 2.356, 7.798], [2.598, 8.088, 10.889], [7.811, 8.637, 15.592], [9.384, 2.866, 5.525], [1.427, 2.232, 10.101], [0.265, 0.487, 12.918], [7.668, 8.61, 12.947], [5.701, 1.542, 8.183], [4.018, 2.401, 10.271], [1.464, 8.1, 9.778], [9.777, 0.232, 5.795], [0.271, 7.146, 10.196], [1.121, 2.605, 8.572], [7.133, 7.881, 14.327], [4.651, 5.591, 5.256], [5.046, 5.304, 8.41], [5.757, 1.38, 6.571], [9.868, 10.058, 9.785], [10.267, 6.33, 7.611], [7.197, 6.3, 14.212], [6.161, 8.542, 7.913], [0.676, 4.146, 8.416], [5.716, 0.503, 12.963], [8.3, 8.687, 6.244], [2.06, 7.514, 8.396], [2.782, 2.344, 6.18], [2.938, 0.299, 11.215], [6.246, 7.569, 5.47], [6.214, 5.723, 7.378], [6.84, 7.79, 10.468], [0.936, 9.619, 9.723], [10.051, 6.002, 11.022], [2.756, 3.814, 5.492], [6.211, 10.37, 6.096], [6.473, 1.693, 10.586], [10.495, 1.789, 7.731], [9.468, 9.701, 8.25], [2.093, 6.323, 6.086], [4.251, 1.66, 5.957], [4.728, 9.246, 9.972], [8.199, 0.986, 12.531], [8.813, 6.631, 11.862], [6.706, 8.83, 6.416], [8.045, 3.649, 6.112], [3.585, 9.341, 11.116], [6.586, 3.054, 12.793], [3.29, 5.213, 6.074], [7.202, 3.659, 15.391], [9.688, 1.019, 10.449], [4.846, 6.641, 9.312], [2.703, 1.889, 11.045], [5.629, 4.014, 9.222], [3.941, 10.413, 14.804], [9.042, 9.076, 10.769], [1.117, 7.121, 7.125], [6.759, 1.577, 12.181], [1.428, 1.684, 5.531], [7.371, 4.934, 5.284], [9.78, 4.975, 8.377], [9.745, 1.369, 12.104], [6.162, 5.963, 5.773], [6.855, 2.518, 6.135], [9.676, 9.382, 6.679], [8.59, 4.231, 7.552], [10.389, 1.69, 6.099], [5.667, 8.052, 9.378], [3.717, 4.89, 7.604], [0.492, 8.458, 6.434], [4.882, 9.782, 13.695], [9.306, 5.084, 9.913], [5.454, 2.415, 9.54], [8.057, 8.056, 11.49], [3.402, 9.36, 22.508], [3.27, 4.526, 17.432], [6.956, 2.922, 18.596], [5.282, 0.742, 16.83], [1.652, 2.96, 22.077], [1.653, 8.209, 22.075], [-0.038, 4.74, 16.775], [6.904, 6.92, 22.444], [3.399, 5.813, 18.906], [3.402, 5.545, 20.977], [5.153, 8.208, 22.076], [1.92, 0.673, 16.675], [10.294, 4.437, 14.789], [2.337, 8.42, 15.968], [7.107, 8.295, 18.376], [-0.094, 0.295, 20.976], [10.348, 8.236, 17.992], [2.677, 4.918, 14.333], [-0.1, 4.11, 22.501], [5.151, 9.675, 20.688], [1.768, 1.711, 18.338], [5.15, 1.978, 18.414], [5.107, 7.234, 18.304], [1.577, 7.281, 18.34], [7.168, 4.341, 17.202], [4.571, 6.09, 16.662], [-0.097, 6.921, 22.444], [3.404, 1.67, 22.45], [1.653, 4.424, 20.686], [6.844, 9.827, 17.063], [3.47, 9.876, 16.857], [8.655, 9.679, 20.684], [1.655, 1.698, 20.496], [8.656, 6.95, 20.49], [8.652, 2.958, 22.07], [-0.096, 9.362, 22.501], [8.616, 1.644, 18.35], [6.9, 4.108, 22.497], [5.149, 1.696, 20.49], [6.904, 1.669, 22.441], [8.74, 7.111, 18.383], [1.16, 4.017, 13.293], [5.152, 6.947, 20.492], [3.276, 8.342, 18.463], [5.151, 2.959, 22.071], [8.652, 4.427, 20.682], [8.658, 1.699, 20.488], [-0.098, 5.544, 20.975], [1.655, 6.946, 20.492], [6.903, 0.292, 20.975], [-0.051, 0.892, 18.831], [3.403, 4.111, 22.503], [8.672, 5.858, 16.821], [6.902, 5.544, 20.975], [3.403, 0.293, 20.981], [-0.048, 5.753, 18.809], [5.07, 3.601, 17.054], [1.727, 5.947, 16.806], [9.909, 2.972, 12.511], [3.454, 0.497, 18.781], [1.656, 9.673, 20.684], [8.654, 8.211, 22.072], [6.889, 0.438, 18.864], [3.402, 6.919, 22.447], [-0.097, 1.669, 22.447], [5.15, 4.425, 20.681], [5.157, 8.653, 16.859], [6.903, 9.36, 22.501], [6.767, 5.792, 18.729], [3.376, 3.016, 18.765], [0.631, 5.376, 12.021], [8.421, 0.552, 16.728], [1.463, 3.4, 17.192], [9.138, 3.378, 17.465], [3.479, 6.904, 15.021], [5.563, 8.418, 14.345], [4.083, 8.941, 12.582], [-0.055, 9.869, 15.214], [4.626, 2.668, 14.524], [8.151, 4.379, 13.697], [2.482, 2.673, 12.452]]}, "notes_on_the_results": {"known_limit": "Where our DFT code holds a lanthanide's 4f shell in the core, it uses pslibrary's PAW files with an added f projector. That projector was set by agreement with VASP, so a repeat in VASP isn't wholly independent. "}, "run_times": ["melt and quench of 2 cells with the learned potential PET-MAD, 64 runs (153 atoms): 2,595 to 5,361 s each on 4 vCPUs (AMD EPYC, Intel Xeon).", "r²SCAN relaxation in our DFT code, 128 runs (153 atoms): 208 to 2,687 s each on 16 vCPUs (AMD EPYC, Intel Xeon).", "HSE06 single point in our DFT code, 4 runs (153 atoms): 413 to 945 s each on 16 vCPUs (AMD EPYC, Intel Xeon)."]}